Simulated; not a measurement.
{"formula": "BaGaSb", "space_group": "P3m1", "property": "infrared spectrum", "method": {"name": "r²SCAN+rVV10, from the harmonic vibrations at Γ and the Born charges, with the response to a field in r²SCAN", "program": "dft", "known_error": "In our tests of r²SCAN on 200 measured infrared and Raman lines of 41 crystals, half of the frequencies were within 1.6% and nine in ten within 7%, soft ones worst, but no intensity was compared with a measurement."}, "notes": ["By symmetry, the optical modes are 2A1 + 2E, seen in both Raman and infrared spectra.", "Only a few kinds of bond are examined in naming a mode's motion, so it may also stretch others.", "The lines are at their harmonic, transverse frequencies. Stability away from Γ wasn't calculated. Intensities are areas, averaged over directions and for a mole of the formula as it's written. A relative one has the largest as 100. Brackets give the direction of the field that is absorbed. Only the main shares of the kinetic energy are given.", "The values leave out spin–orbit coupling."], "caution": "Some of these results are doubtful; see the notes after them.", "structure": {"cell": {"a": 4.557, "c": 5.302}, "sites": [["Ba", "1a", 0, 0, 0], ["Ga", "1b", "1/3", "2/3", 0.3628], ["Sb", "1c", "2/3", "1/3", 0.5585]], "relaxed_in": "r²SCAN+rVV10", "starting_structure": "a calculated one from the Alexandria database"}, "values": {"infrared_active_lines": 4, "strongest_line_cm-1": null}, "ground_state": {"method": "r²SCAN+rVV10", "program": "dft", "energy_above_hull_meV_per_atom": 60, "magnetic_order": "none"}, "notes_on_the_results": {"notes": ["In r²SCAN+rVV10 the gap is only 0.28 eV, under the 0.3 eV that we ask of an infrared spectrum. So the spectrum's numbers are only as calculated, and none but the number of lines counts as a value.", "The Born charges, as means over directions and each element's atoms, are 2.29 for Ba, 0.95 for Ga and −3.24 for Sb. A line's dipole needn't follow from the mean Born charges, since their principal values run from 1.94 to 2.98 for Ba, from −0.81 to 1.84 for Ga and from −3.78 to −2.17 for Sb.", "The remaining notes are on the crystal's structure and ground state.", "In r²SCAN+rVV10, a gap as narrow as this crystal's is often half the real one, or less."]}, "run_times": {"this_property": ["r²SCAN+rVV10 finite-difference Γ-point phonons with their ground state (3 atoms, 448 k-points): 15 s on 16 vCPUs (AMD EPYC).", "r²SCAN DFPT permittivity and Born charges with their ground state (3 atoms, 448 k-points, further k-points of its own for the field's response): 67 s on 4 vCPUs (AMD EPYC).", "Together these used 8.5 vCPU-minutes."]}}